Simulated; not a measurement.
{"title": "The residual resistivity of NiSi2 (fluorite) with Ge on sites of Si, 12.1 for each 100 of all its sites, which is 18% of its Si sites", "composition, at.%": {"Ni": 33.3, "Si": 54.6, "Ge": 12.1}, "the perfect crystal": "NiSi2 (fluorite), Fm-3m (225)", "series": ["The residual resistivity of NiSi2 (fluorite) with Ge on sites of Si", "The residual resistivity of NiSi2 (fluorite) with defects, about 12 for each 100 of all the crystal's sites", "The residual resistivity of silicides with Ge on sites of Si, about 12 for each 100 of all the crystal's sites"], "method": "The Kubo–Greenwood formula, summed by our own script on the levels and velocities of plane-wave PAW DFT in VASP 6.6.1, in r²SCAN, PBEsol and LDA, all on structures that PBEsol relaxed at 400 eV on 2×2×2 k-points. Each method has one self-consistent run on each cell, on 8 other inequivalent k-points, at 400 eV, with a Gaussian smearing of 0.1 eV and the PBE PAW datasets Si, Ni and Ge. These cells have no spin, since PBEsol, begun with parallel moments, had kept none over 0.15 μB by the end of its relaxation, though its iterations can lose weak ones. A periodic cell conducts perfectly by itself, so each one's conductivity, as a mean over directions, was summed with an added scattering rate η of 0.1 to 0.5 eV (a Lorentzian's half width), and fitted to 1/(ρ + aη) + cη. The result is the cells' mean ρ, and the extrapolation is our own. The atoms are at rest, so it leaves out phonons, as well as grain boundaries, surfaces, spin–orbit coupling and localisation beyond the cell.", "structures found by": "Three supercells of different shapes each had 69 Ni and 138 Si sites. In each, 25 random Si atoms were replaced by Ge. Each cell was shaken and relaxed on the learned potential PET-MAD, and PBEsol then relaxed its atoms and its cell. The disorder is frozen in, and wasn't annealed. We didn't calculate whether the crystal would hold so much, or would hold it in this form, so a real film may instead have other defects, clusters or a second phase.", "our tests": "We compared about 680 of our results with about 3 defects for each 100 sites, in PBEsol, with the dilute limit by another method and program, which they needn't match exactly. In hosts with ample carriers, about 530 defects with no spin gave a median of 0.99 times that limit, with four fifths between 0.78 and 1.22 times, and all between 0.3 and 2.5. Another 70 weak scatterers, whose limit is under 5 µΩ·cm, gave 0.8 to 2.3 times, and 34 that were run with spin 0.2 to 1.9. In semimetals and other hosts with few carriers, 46 gave 0.1 to 3.3 times. That leaves out the cases that we call unresolved and ten whose guests lay in another place, and no larger amount was compared. The functionals share these errors, so their spread is no bound on them.", "lab check": "This method narrowly passed its lab check on crystals. r²SCAN (or PBEsol, for three with moments) was off by a factor of 1.32 on average, where our limit for passing is 1.35, against the measured residual resistivities of 21 crystals with 2 to 26% of vacancies or solutes. It gave 0.6 to 1.3 times the measured value, but 3.5 times for one nitride whose perfect crystal is unstable. It put in the right order all ten pairs that differ only in amount, and whose measured values differ by over 20%. None had interstitials or exchanged atoms, and none was of NiAl, TiN, Ru, Mo, Rh or Ir.", "doubts": ["Some of these results are doubtful; see the notes after them."], "results": {"PBEsol": {"the same for the perfect crystal, which should give zero, µΩ·cm": 0.9, "states at the Fermi level, per eV and atom": 0.32, "the perfect crystal's states there": 0.31}, "LDA": {"the same for the perfect crystal, which should give zero, µΩ·cm": 0.8, "states at the Fermi level, per eV and atom": 0.32, "the perfect crystal's states there": 0.31}}, "the methods' range, as % of their mean": 5, "the resistivity over the number of defects for each 100 of all the sites, µΩ·cm": {"PBEsol": 0.84, "LDA": 0.84}, "each element's rough share of the states at the Fermi level within the atoms' spheres, in r²SCAN, %": {"Ni": 64, "Si": 26, "Ge": 10}, "the relaxed cells, in PBEsol": {"density, g/cm³": 5.39, "the perfect crystal's density, g/cm³": 4.87, "swelling over the perfect crystal with as many sites, % by volume (unsure by 0.5 points or more)": 3.1, "the largest principal strain of any cell against the perfect crystal, at equal volumes, % (unsure by up to 2 points)": 0.4, "rms move of the atoms from their sites, Å": 0.05, "shortest and typical distance from an atom of the first element to the nearest of the second, Å": {"Ge–Ge": [2.7, 2.78], "Ge–Ni": [2.34, 2.38], "Ge–Si": [2.69, 2.71], "Ni–Ni": [3.69, 3.76], "Ni–Si": [2.27, 2.31], "Si–Si": [2.64, 2.68]}}, "the first cell": {"vectors, Å": [[5.41, -8.137, 8.158], [-10.909, -8.209, -2.732], [8.152, -8.169, -10.933]], "atoms, Å": [["Si", 1.33, -14.99, -9.61], ["Si", 4.06, -12.24, -6.86], ["Si", 4.02, -12.28, -9.58], ["Si", 6.76, -9.52, -6.85], ["Si", 6.8, -9.49, -9.58], ["Si", -1.38, -14.99, -9.58], ["Si", 1.32, -17.72, -6.88], ["Si", 4.05, -14.96, -4.11], ["Si", 6.76, -12.29, -4.16], ["Si", 6.75, -12.23, -6.85], ["Si", -1.37, -17.72, -6.86], ["Si", 6.76, -14.99, -1.37], ["Si", 6.74, -14.97, -4.15], ["Si", 9.49, -12.26, -1.36], ["Si", 9.47, -12.22, -4.15], ["Si", 1.32, -17.72, -4.14], ["Si", 6.71, -17.69, -1.39], ["Si", 4.08, -6.82, -6.8], ["Si", 9.46, -14.94, -1.36], ["Si", 1.29, -20.47, -1.38], ["Si", 1.31, -20.43, -4.11], ["Si", 4.07, -17.67, -1.36], ["Si", 1.34, -9.54, -6.83], ["Si", -1.42, -14.98, -6.84], ["Si", 1.32, -12.24, -6.86], ["Si", 4.03, -9.52, -4.11], ["Si", 4.05, -9.53, -6.82], ["Si", -4.12, -14.97, -6.82], ["Si", -4.12, -15.0, -9.57], ["Si", -1.37, -12.28, -6.81], ["Si", 1.32, -15.0, -4.1], ["Si", 4.08, -12.24, -4.13], ["Si", 6.73, -9.5, -1.39], ["Si", -1.39, -14.96, -4.15], ["Si", 4.03, -14.97, 1.34], ["Si", 4.04, -14.99, -1.38], ["Si", 6.76, -12.26, 1.38], ["Si", -1.41, -17.75, -1.35], ["Si", 1.33, -14.95, -1.38], ["Si", 6.74, -14.96, 1.34], ["Si", -6.81, -12.31, -6.84], ["Si", 9.48, -12.24, 1.34], ["Si", -4.08, -9.55, -6.79], ["Si", -4.12, -12.28, -6.85], ["Si", -1.37, -9.53, -4.11], ["Si", -1.4, -9.53, -6.83], ["Si", 1.34, -6.82, -4.12], ["Si", -1.42, -12.25, -4.13], ["Si", 1.34, -9.5, -1.38], ["Si", 1.32, -9.5, -4.13], ["Si", 4.04, -6.82, -1.38], ["Si", 4.05, -6.8, -4.13], ["Si", -4.09, -12.27, -4.14], ["Si", 1.33, -12.27, 1.34], ["Si", 1.31, -12.24, -1.36], ["Si", 4.0, -9.52, 1.34], ["Si", 4.05, -9.48, -1.38], ["Si", -4.13, -14.99, -4.16], ["Si", -1.37, -12.22, -1.41], ["Si", 1.3, -14.98, 1.35], ["Si", 4.05, -12.26, 4.05], ["Si", 4.03, -12.26, 1.36], ["Si", 6.8, -9.51, 4.11], ["Si", -1.41, -15.0, 1.39], ["Si", 1.34, -4.11, -4.11], ["Si", -6.82, -9.54, -4.11], ["Si", -1.42, -17.71, 1.34], ["Si", -4.08, -6.84, -4.11], ["Si", -4.11, -9.54, -4.12], ["Si", -1.36, -6.83, -1.39], ["Si", -1.38, -6.83, -4.1], ["Si", 1.34, -4.11, -1.39], ["Si", -1.38, -9.52, 1.36], ["Si", -1.38, -9.53, -1.4], ["Si", 1.34, -6.83, 1.35], ["Si", 1.35, -6.83, -1.41], ["Si", -6.84, -12.27, -1.36], ["Si", -4.11, -9.54, -1.38], ["Si", 1.29, -9.54, 4.06], ["Si", 1.33, -9.52, 1.34], ["Si", 4.06, -6.77, 4.07], ["Si", 4.03, -6.8, 1.34], ["Si", -4.14, -12.23, 1.38], ["Si", -1.42, -14.98, 4.06], ["Si", -4.09, -4.08, -1.38], ["Si", 1.31, -12.25, 4.07], ["Si", 4.06, -9.54, 6.81], ["Si", -4.1, -14.99, 4.07], ["Si", -4.13, -15.0, 1.36], ["Si", -1.4, -12.26, 4.09], ["Si", -9.56, -9.57, -4.11], ["Si", -6.83, -6.82, -1.39], ["Si", -6.83, -9.54, -1.39], ["Si", 4.06, -15.0, -9.59], ["Si", -1.37, -4.11, -1.41], ["Si", -9.54, -9.53, -1.38], ["Si", -4.1, -9.56, 1.32], ["Si", 6.81, -14.98, -6.87], ["Si", -1.38, -6.84, 1.34], ["Si", 9.49, -12.27, -6.83], ["Si", 1.33, -17.71, -9.6], ["Si", -4.09, -12.25, 4.06], ["Si", 6.8, -17.71, -4.13], ["Si", -1.38, -9.53, 4.06], ["Si", 1.33, -6.8, 4.04], ["Si", -6.84, -12.27, 1.31], ["Si", 4.04, -17.72, -6.87], ["Si", 6.74, -20.42, -4.15], ["Si", 9.44, -17.71, -4.18], ["Si", 12.2, -14.96, -1.38], ["Si", 4.03, -20.46, -4.16], ["Si", -1.4, -15.0, -12.32], ["Si", 1.37, -12.27, -9.55], ["Ni", 0.0, -16.32, -10.99], ["Ni", 2.67, -13.6, -10.94], ["Ni", 5.41, -10.9, -11.01], ["Ni", -0.04, -19.08, -8.25], ["Ni", 2.69, -16.41, -8.3], ["Ni", 5.42, -13.63, -8.23], ["Ni", 8.11, -10.85, -8.19], ["Ni", 2.69, -19.07, -5.49], ["Ni", 5.48, -16.35, -5.51], ["Ni", 8.09, -13.59, -5.54], ["Ni", 5.46, -19.07, -2.77], ["Ni", 8.04, -16.33, -2.75], ["Ni", 10.81, -13.58, -2.67], ["Ni", -2.77, -13.69, -10.97], ["Ni", -2.77, -16.28, -8.2], ["Ni", -0.03, -13.63, -8.21], ["Ni", 2.67, -10.91, -8.17], ["Ni", 5.44, -8.14, -8.15], ["Ni", -0.03, -16.35, -5.49], ["Ni", 2.73, -13.58, -5.46], ["Ni", 5.38, -10.9, -5.51], ["Ni", -0.05, -19.15, -2.74], ["Ni", 2.68, -16.29, -2.74], ["Ni", 5.41, -13.67, -2.79], ["Ni", 8.15, -10.92, -2.8], ["Ni", 5.39, -16.32, 0.0], ["Ni", 8.13, -13.64, 0.04], ["Ni", -5.48, -13.66, -8.19], ["Ni", -2.74, -10.93, -8.13], ["Ni", -2.76, -13.62, -5.49], ["Ni", -0.06, -10.85, -5.5], ["Ni", 2.69, -8.17, -5.48], ["Ni", -2.76, -16.35, -2.83], ["Ni", -0.03, -13.6, -2.76], ["Ni", 2.69, -10.8, -2.74], ["Ni", 5.37, -8.11, -2.75], ["Ni", -0.04, -16.34, 0.06], ["Ni", 2.65, -13.66, 0.02], ["Ni", 5.35, -10.87, 0.02], ["Ni", 5.39, -13.62, 2.7], ["Ni", 8.16, -10.91, 2.76], ["Ni", -5.44, -10.89, -5.5], ["Ni", -2.73, -8.18, -5.46], ["Ni", -5.53, -13.66, -2.8], ["Ni", -2.72, -10.85, -2.79], ["Ni", -0.02, -8.17, -2.76], ["Ni", 2.68, -5.49, -2.79], ["Ni", -2.76, -13.61, 0.05], ["Ni", 0.01, -10.84, -0.04], ["Ni", 2.68, -8.15, -0.02], ["Ni", -2.77, -16.35, 2.71], ["Ni", -0.02, -13.64, 2.75], ["Ni", 2.63, -10.92, 2.68], ["Ni", 5.38, -8.14, 2.75], ["Ni", 5.44, -10.91, 5.45], ["Ni", -8.19, -10.86, -2.75], ["Ni", -5.48, -8.21, -2.78], ["Ni", -2.7, -5.44, -2.77], ["Ni", -5.5, -10.87, 0.0], ["Ni", -2.71, -8.22, -0.01], ["Ni", 0.0, -5.53, -0.07], ["Ni", -5.43, -13.62, 2.66], ["Ni", -2.75, -10.86, 2.74], ["Ni", -0.02, -8.18, 2.7], ["Ni", 2.72, -5.46, 2.73], ["Ni", -2.76, -13.62, 5.42], ["Ni", -0.05, -10.91, 5.41], ["Ni", 2.63, -8.19, 5.4], ["Ni", -10.87, -8.23, -2.71], ["Ge", 4.07, -15.0, -6.86], ["Ge", -1.41, -17.69, -9.59], ["Ge", 1.34, -14.99, -6.85], ["Ge", 4.05, -17.68, -4.13], ["Ge", -1.4, -12.27, -9.58], ["Ge", 1.34, -12.23, -4.11], ["Ge", 4.01, -12.26, -1.39], ["Ge", 6.77, -9.51, -4.13], ["Ge", 1.3, -17.7, -1.39], ["Ge", 6.78, -12.25, -1.38], ["Ge", -1.4, -17.75, -4.14], ["Ge", -1.39, -14.99, -1.39], ["Ge", -4.15, -14.99, -1.38], ["Ge", 6.78, -9.53, 1.35], ["Ge", -4.12, -12.24, -1.4], ["Ge", -6.86, -12.27, -4.15], ["Ge", -1.37, -12.24, 1.35], ["Ge", 4.03, -9.54, 4.07], ["Ge", -4.1, -6.82, -1.38], ["Ge", -1.38, -4.09, 1.33], ["Ge", 1.36, -4.07, 1.34], ["Ge", 9.44, -14.96, -4.11], ["Ge", 1.3, -20.44, -6.85], ["Ge", 4.07, -9.54, -9.56], ["Ge", 12.21, -14.98, -4.15]]}, "notes_on_the_results": {"doubts": ["In r²SCAN, PBEsol and LDA a higher range of η moves the value by over 20%.", "The perfect crystal should give zero, but gives 1.5 µΩ·cm in r²SCAN, as the fit can take low transitions between a crystal's own bands for scattering. This value may be too high by about as much."]}, "run_times": ["relaxations with the learned potential PET-MAD, and not DFT, 4 runs (207 atoms): 30 to 50 s each on 4 vCPUs (AMD EPYC).", "PBEsol test for moments, in VASP, 4 runs (207 atoms): 1,234 to 1,670 s each on 32 vCPUs (AMD EPYC, Intel Xeon).", "PBEsol relaxation, in VASP, 4 runs (207 atoms): 783 to 2,683 s each on 32 vCPUs (AMD EPYC, Intel Xeon).", "r²SCAN single point with optical matrix elements, in VASP, 6 runs (207 atoms): 1,593 to 3,221 s each on 32 vCPUs (AMD EPYC).", "PBEsol single point with optical matrix elements, in VASP, 6 runs (207 atoms): 1,038 to 1,651 s each on 32 vCPUs (AMD EPYC, Intel Xeon).", "LDA single point with optical matrix elements, in VASP, 6 runs (207 atoms): 1,118 to 2,445 s each on 32 vCPUs (AMD EPYC, Intel Xeon)."]}